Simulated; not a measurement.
{"formula": "Sr11Zn4In9", "space_group": "Cmmm", "property": "Bader charges", "method": {"name": "r²SCAN, with Bader's analysis of the density", "program": "our DFT code", "known_error": "In our tests on over 100 crystals, our DFT code's and VASP's mean charges of an element differed by 0.01 e in the median, and by about 0.3 e at most, in perchlorates, where our DFT code's match a calculation with all the electrons."}, "notes": ["Sites are numbered by element in the order of the structure's list, and are given only where an element's atoms differ by 0.05 e or more.", "A Bader charge is not an oxidation state: in a salt it's usually smaller, and in an alloy it also counts how the atoms share the space.", "Our own script averages the atoms' charges, and gives any maximum of the density on a bond between two like atoms of a non-metal or metalloid to those atoms.", "Electrons between the atoms, as in an electride, count as an atom's unless the density has a maximum there."], "values": {"mean_charges_e": {"Sr": 1.27, "Zn": -0.92, "In": -1.14}, "charges_of_unlike_sites_e": {"Sr1": 1.27, "Sr2": 1.29, "Sr3": 1.26, "Sr4": 1.29, "Sr5": 1.24, "In1": -0.94, "In2": -1.16, "In3": -1.17}, "mean_basin_volumes_Å3": {"Sr": 21.7, "Zn": 29.0, "In": 42.6}}, "structure": {"cell": {"a": 15.689, "b": 23.501, "c": 4.006}, "sites": [["Sr", "2a", 0, 0, 0], ["Sr", "4g", 0.3077, 0, 0], ["Sr", "4i", 0, 0.164, 0], ["Sr", "4i", 0, 0.3759, 0], ["Sr", "8p", 0.2339, 0.1749, 0], ["Zn", "8q", 0.1553, 0.3964, 0.5], ["In", "2c", 0.5, 0, 0.5], ["In", "8q", 0.0989, 0.2715, 0.5], ["In", "8q", 0.1514, 0.0687, 0.5]], "relaxed_in": "r²SCAN", "starting_structure": "a calculated one from the Alexandria database"}, "ground_state": {"method": "r²SCAN", "program": "our DFT code", "energy_above_hull_meV_per_atom": 49, "magnetic_order": "none"}, "run_times": {"this_property": ["Our DFT code, r²SCAN single point with Bader charges (24 atoms, 144 k-points): 57 s on 16 vCPUs (Intel Xeon)."]}}